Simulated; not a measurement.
{"formula": "Fe3Ga4", "space_group": "C2/m", "property": "Bader charges", "method": {"name": "r²SCAN, with Bader's analysis of the density", "program": "our DFT code", "known_error": "In our tests on over 100 crystals, our DFT code's and VASP's mean charges of an element differed by 0.01 e in the median, and by about 0.3 e at most, in perchlorates, where our DFT code's match a calculation with all the electrons."}, "notes": ["Sites are numbered by element in the order of the structure's list, and are given only where an element's atoms differ by 0.05 e or more.", "A Bader charge is not an oxidation state: in a salt it's usually smaller, and in an alloy it also counts how the atoms share the space.", "Our own script averages the atoms' charges, and gives any maximum of the density on a bond between two like atoms of a non-metal or metalloid to those atoms.", "Electrons between the atoms, as in an electride, count as an atom's unless the density has a maximum there.", "The remaining notes are on the crystal's structure and ground state.", "r²SCAN can give a metal moments that are too large, or that the real one lacks, and can choose the wrong order."], "structure": {"cell": {"a": 10.075, "b": 7.624, "c": 7.806, "beta": 106.38}, "sites": [["Fe", "2a", 0, 0, 0], ["Fe", "4i", 0.2212, 0, 0.6398], ["Fe", "4i", 0.4914, 0, 0.3056], ["Fe", "8j", 0.136, 0.2019, 0.8473], ["Ga", "4i", 0.0406, 0, 0.3476], ["Ga", "4i", 0.2664, 0, 0.0807], ["Ga", "8j", 0.1086, 0.2965, 0.1514], ["Ga", "8j", 0.1467, 0.3159, 0.5465]], "relaxed_in": "r²SCAN", "starting_structure": "a measured one from the Crystallography Open Database"}, "values": {"mean_charges_e": {"Fe": -0.03, "Ga": 0.02}, "charges_of_unlike_sites_e": {"Fe1": 0.01, "Fe2": -0.06, "Fe3": -0.06, "Fe4": -0.01, "Ga1": 0.0, "Ga2": 0.0, "Ga3": 0.03, "Ga4": 0.05}, "mean_basin_volumes_Å3": {"Fe": 12.3, "Ga": 14.7}}, "ground_state": {"method": "r²SCAN", "program": "our DFT code", "energy_above_hull_meV_per_atom": 0, "magnetic_order": "antiferromagnetic"}, "run_times": {"this_property": ["Our DFT code, r²SCAN single point with Bader charges (42 atoms, 192 k-points, spin-polarised): 2.8 min on 16 vCPUs (AMD EPYC)."]}}